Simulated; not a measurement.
{"formula": "Mg3WPd12", "space_group": "P4/mmm", "property": "optical response and colour of a metal", "method": {"name": "r²SCAN", "program": "dft", "known_error": "In our tests on 21 metals, its reflectance near 633 nm missed the measured one by 4 percentage points in the median, but by 19 to 28 in copper, TiN and AuAl₂, and in an earlier test by 38 in VN."}, "notes": ["The spectrum is that of independent particles, without local fields or spin–orbit coupling. The free electrons' damping isn't calculated, but taken as 0.1 eV. The transitions between bands are smeared by 0.1 eV, and their lifetimes, which would smooth peaks and dips, are left out.", "A reflectance is a flat surface's at normal incidence, and the colour is that of its mirror reflection in daylight. They and ε are means over polarisations. The film is free-standing and has that mean ε, and the sunlight is AM1.5G. The sphere is far smaller than the wavelength, and a value for a range is a mean over photon energy. The dip is the lowest clear local minimum from 390 to 750 nm, and its place is only rough.", "The lowest plasmon is taken as the first energy at which ε₁ rises through zero with an ε₂ under 2, or under 5 if that zero is sharp."], "structure": {"cell": {"a": 3.907, "c": 15.837}, "sites": [["Mg", "1a", 0, 0, 0], ["Mg", "2g", 0, 0, 0.2484], ["W", "1b", 0, 0, 0.5], ["Pd", "1c", 0.5, 0.5, 0], ["Pd", "1d", 0.5, 0.5, 0.5], ["Pd", "2h", 0.5, 0.5, 0.2539], ["Pd", "4i", 0, 0.5, 0.1258], ["Pd", "4i", 0, 0.5, 0.3816]], "relaxed_in": "r²SCAN", "starting_structure": "a calculated one from the Alexandria database"}, "values": {"unscreened_plasma_energy_of_free_electrons_eV": 3.32, "least_unscreened_plasma_energy_over_polarisations_eV": 2.49, "polarisation_of_plasmon_and_onset": "across c", "lowest_plasmon_eV": null, "interband_onset_eV": null, "reflectance_percent": {"450 nm": 58, "550 nm": 58, "633 nm": 64, "650 nm": 65}, "permittivity_at_633_nm": {"ε1": -8.8, "ε2": 24}, "dip_in_reflectance": {"wavelength_nm": 520, "reflectance_percent": 56}, "interband_ε2": {"0.5 eV": 85, "0.75 eV": 68, "1 eV": 53, "1.25 eV": 40, "1.5 eV": 40, "2 eV": 23, "3 eV": 17, "5 eV": 5.3}, "plasmonic_quality_−ε1/ε2_at_633_nm": 0.37, "colour_CIELAB": {"L*": 81, "a*": 4, "b*": 1, "C*": 4}, "sunlight_absorbed_by_an_opaque_piece_percent": 35, "daylight_through_a_10_nm_film_percent": 21, "width_of_hyperbolic_range_eV": 0.0, "absorption_of_a_small_sphere_in_water_um2_per_um3": {"400 to 700 nm": 13, "700 to 1350 nm": 3.6}, "mean_interband_ε2_from_800_to_2500_nm": 55}, "ground_state": {"method": "r²SCAN", "program": "dft", "energy_above_hull_meV_per_atom": 15, "magnetic_order": "none"}, "notes_on_the_results": {"notes": ["The free electrons' plasma energy is 3.32 eV (3.7 across c and 2.5 along c). The plasmon is given for light polarised across c, where the crystal conducts best. That polarisation's ε₁ first rises through zero at 8.16 eV, but with an ε₂ of 2.1 that is too damped to count as a plasmon. With such a loss a zero counts only if its width is under a fifth of its energy, and this one's width is 3.94 eV. That polarisation has no plasmon up to 24 eV.", "For light polarised across c, the ε₂ of the transitions between bands is already over 1 at 0.3 eV, the lowest energy that is looked at, so no onset is given.", "At 633 nm, depending on the polarisation, it reflects 65% across c and 63% along c, a contrast of 2 points.", "The absorption of a small sphere of it in water has no strong, clear peak between 0.5 and 5 eV, but rises to 100 μm² per μm³ by 5 eV. The sphere's plasmon needs ε₁ near −3.5 and a small ε₂.", "From 0.34 eV to 0.65 eV, ε₁ is negative for one polarisation and positive for another, and that is the widest of several such stretches. But to count as hyperbolic it has to be larger in size than ε₂ in both, and no such range is 0.05 eV wide. Within that stretch it comes nearest at 0.39 eV, where ε is −21 + 117i across c and 17 + 90i along c."]}, "run_times": {"this_property": ["r²SCAN single point with independent-particle optics (16 atoms, 256 k-points, 128-point k-mesh for the optics, 271 bands, k·p interpolation between the k-points): 7.2 min on 4 vCPUs (Intel Xeon)."]}}